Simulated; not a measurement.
{"formula": "Zr6SnSb2", "space_group": "P-62m", "property": "Mössbauer parameters", "of": {"nucleus": "121Sb"}, "method": {"name": "r²SCAN", "program": "dft", "known_error": "In our tests its isomer shifts missed 16 measured ones by 0.5 mm/s on average, and its quadrupole couplings missed 83 measured ones of various elements, three of them Sb's, by 10% in the median."}, "notes": ["The parameters are for atoms at rest. Velocities are for the γ ray of 37.13 keV. The coupling is eQVzz, for the ground level's tabulated quadrupole moment Q of −543 mb (Stone, IAEA, INDC(NDS)-0833, 2021).", "The isomer shift is against InSb, from the density at the nucleus by a straight line that is fitted to the measured shifts of 16 sites. In our tests that line put InSb itself at +0.47 mm/s, and not at zero. How well it ranks similar crystals hasn't been tested.", "Spin–orbit coupling is left out, which can move the gradients at and beside Sn and Sb. In our tests it moved some heavy elements' by next to nothing, and Bi's in Bi₂Se₃ by over half."], "structure": {"cell": {"a": 7.681, "c": 4.041}, "sites": [["Zr", "3f", 0.407, 0, 0], ["Zr", "3g", 0.7441, 0, 0.5], ["Sn", "1a", 0, 0, 0], ["Sb", "2d", "1/3", "2/3", 0.5]], "relaxed_in": "r²SCAN", "starting_structure": "a calculated one from the Open Quantum Materials Database"}, "values": {"sites": {"Sb": {"isomer_shift_mm_per_s": 2.29, "quadrupole_coupling_mm_per_s": -2.33, "Vzz_1e21_V_per_m2": 5.32, "asymmetry": 0, "Vzz_axis": "along c"}}}, "ground_state": {"method": "r²SCAN", "program": "dft", "energy_above_hull_meV_per_atom": 23, "magnetic_order": "none"}, "notes_on_the_results": {"notes": ["By Löwdin's projections, Sb's valence shell holds 1.47 s and 3.78 p electrons, of which the p orbital along the axis of Vzz holds 1.25 electrons, and the two across it 1.27 each on average. These counts move charge from anions to cations, so they compare only between sites with like neighbours, and to about 0.03 electron. In our tests an imbalance of under 0.2 electron followed the gradient poorly. In a few test crystals an s electron was worth about −19 mm/s of shift, and a p electron +1."]}, "run_times": {"this_property": ["r²SCAN single point with electric field gradients (9 atoms, 2,420 k-points): 20 s on 16 vCPUs (AMD EPYC).", "r²SCAN single point with electric field gradients (9 atoms, 1,296 k-points): 44 s on 4 vCPUs (AMD EPYC).", "r²SCAN single point (9 atoms, 588 k-points): 34 s on 4 vCPUs (AMD EPYC).", "Together these used 11 vCPU-minutes."]}}